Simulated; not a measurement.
{"formula": "C8H10N2", "space_group": "P2_1/c", "property": "lattice thermal conductivity", "of": {"temperature_K": 300}, "method": {"name": "the phonons' Boltzmann equation with three-phonon, four-phonon and isotope scattering, and wave-like tunnelling between branches, on forces from r²SCAN+rVV10", "program": "The DFT code, phono3py 4.13 and FourPhonon 1.3, with our own scripts for the force constants", "known_error": "In our tests near 300 K, some in PBEsol, crystals that were too anharmonic for this method or had imaginary modes came out at 0.3 to 4 times the measured value."}, "notes": ["An element's sites are numbered in the order in which the structure lists them.", "Wavevectors q are in the reciprocal axes of the conventional cell.", "The remaining notes are on the crystal's structure and ground state.", "In a crystal of molecules, the gap in r²SCAN+rVV10 was typically 35 to 45% narrower than by G₀W₀ in our tests."], "caution": "Some of these results are doubtful; see the notes after them.", "structure": {"cell": {"a": 6.477, "b": 6.722, "c": 8.714, "beta": 116.28}, "sites": [["C", "4e", 0.0514, 0.0495, 0.2292], ["C", "4e", 0.2876, 0.0722, 0.359], ["C", "4e", 0.3021, 0.0374, 0.5381], ["C", "4e", 0.4518, 0.5664, 0.8251], ["H", "4e", 0.1871, 0.1412, 0.5589], ["H", "4e", 0.243, 0.6136, 0.0442], ["H", "4e", 0.3351, 0.2275, 0.3524], ["H", "4e", 0.3979, 0.7203, 0.8267], ["H", "4e", 0.4399, 0.5364, 0.6982], ["N", "4e", 0.1379, 0.5314, 0.3717]], "relaxed_in": "r²SCAN+rVV10", "starting_structure": "a measured one from the Crystallography Open Database"}, "values": {"conductivity_W_per_m_K": null}, "ground_state": {"method": "r²SCAN+rVV10", "program": "dft", "energy_above_hull_meV_per_atom": 176, "magnetic_order": "none"}, "notes_on_the_results": {"notes": ["The conductivity isn't settled, since the calculation gives its phonons a mean width of 17.7% of their frequencies, counting none as over 100%, which is too wide for the method, whose limit is 8%. That width may be the method's error, since the crystal has stiff bonds, with phonons up to 3088 cm⁻¹, and where such bonds swing, as in a molecular ion, this method can overstate four-phonon scattering. Without four-phonon scattering, whose calculated rates are unsure once they are so high, the mean width would be 2.0%. The fitted force constants give no imaginary phonon.", "Much of the heat would pass by tunnelling between modes, which this method overestimates in a crystal of weakly bound layers, chains or molecules. The solution itself came to 1.73 W/(m K), as a mean over directions. That and the figures below may be far off, and count as no values. In our tests, crystals that were too anharmonic mostly came out at 0.4 to 0.9 times their measured conductivities, but CuI at 4 times. The force constants were fitted to the forces in 70 randomly displaced supercells, with Born charges found by perturbation theory with r²SCAN.", "By direction, the solution came to 1.59 W/(m K) along a, 2.06 along b and 1.33 along c, and its principal values are 1.29, 1.83 and 2.06. The lowest lies 16° from c. The lowest isn't settled, since much of it is tunnelling between modes, which this method overestimates across weakly bound layers or chains. The middle principal value, 1.83, may be too high, since 64% of it is tunnelling between modes, which this method overestimates across weakly bound chains or molecules.", "The heat capacity is 1.65 MJ/(m³ K). In displacements as large as classical thermal motion's, the cubic forces are 13% of the harmonic ones. The strongest bonds set that figure, which says little of a loosely held atom. Over all the modes, most of which carry little heat, the phonons' widths are on average 17.7% of their frequencies, and would be 2.0% without four-phonon scattering. Four-phonon collisions make 23% of the scattering of those that carry the heat.", "Half of the heat is carried by phonons below 46 cm⁻¹, and nine tenths below 91, in a spectrum that reaches 3088 and whose widest gap runs from 1496 to 2287. Half is carried by free paths of over 6.6 nm, in modes that hold 1.1% of the heat capacity. Half is carried by phonons that are faster than 2.2 km/s, and half by those that live longer than 2.7 ps. These medians follow whichever modes still carry the heat, so more scattering can raise them.", "By frequency, in steps of 20 cm⁻¹ from zero, the shares of the heat are 4, 39, 31, 13, 6, 2 and 2%, with 4% above 140. By branch, counted from the lowest at each wavevector, the first 6 carry 24, 30, 21, 5, 6 and 2%, and the other 114 together 11%.", "These are the 8 modes with the largest shares of the heat on this mesh of 125 wavevectors, each with its number of equivalent wavevectors, its frequency, speed and lifetime, and their joint share: branch 1 at q = (0, 1/5, 0), ×2, 20 cm⁻¹, 1.9 km/s, 17 ps, 4.2%; branch 2 at q = (0, 0, 1/5), ×2, 23 cm⁻¹, 2.8 km/s, 9.5 ps, 4.0%; branch 3 at q = (0, 0, 1/5), ×2, 39 cm⁻¹, 4.0 km/s, 4.6 ps, 3.9%; branch 3 at q = (1/5, 0, −1/5), ×2, 41 cm⁻¹, 3.6 km/s, 4.4 ps, 3.9%; branch 2 at q = (1/5, 0, −1/5), ×2, 29 cm⁻¹, 2.6 km/s, 8.1 ps, 3.6%; branch 1 at q = (0, 0, 1/5), ×2, 20 cm⁻¹, 2.2 km/s, 14 ps, 3.5%; branch 2 at q = (1/5, 1/5, −1/5), ×4, 35 cm⁻¹, 2.1 km/s, 6.5 ps, 3.4%; branch 3 at q = (1/5, 1/5, −1/5), ×4, 58 cm⁻¹, 3.4 km/s, 2.4 ps, 3.0%. The modes nearest Γ also stand for the longer waves that the mesh misses, so their shares, and those of the lowest frequencies, depend on the mesh. The four-phonon rates are sampled at random, so the lifetime and share of a mode that is scattered mostly that way can be far off.", "It would be 24% higher without four-phonon scattering, the same with one isotope of each element, and the same by relaxation times, which treat every collision as resisting the flow. Tunnelling between modes gives 67% of it, or 1.2 W/(m K), which is left out of the shares of the heat above. Our own correction for the longest sound waves, which phono3py's mesh samples poorly, gives 7% of the conductivity. In grains of 100 nm, whose walls scatter every phonon, it is 1.67 W/(m K), or 97% as much. That includes 1.2 W/(m K) of tunnelling, which was calculated again with the walls' scattering added to the modes' widths. Of the heat in those grains, tunnelling aside, half is carried below 48 cm⁻¹ and nine tenths below 95, and the lowest three branches carry 73%. Tunnelling isn't calculated again for the mean values without four-phonon scattering and with one isotope of each element, but is held at 1.2 W/(m K).", "By the fitted force constants, the lowest optical mode at Γ is 52 cm⁻¹, moving the atoms mostly along b, with 52% of its kinetic energy on C (26% on C1 and 14% on C4) and 40% on N; and the lowest mode of the waves that double the cell, at q = (0, 0, 1/2), is 43 cm⁻¹, moving the atoms mostly along b, with 63% of its kinetic energy on C (20% on C1 and 17% on C4) and 30% on N. A mode can be low because its atoms are heavy, so these shares needn't show which atom is held most loosely.", "At 300 K its phonons are strongly damped. Heat then also shifts their frequencies, which is left out, and can change the value by a third or more. The widths and the four-phonon share may be too high, and the conductivity too low, since the crystal has stiff bonds, with phonons up to 3088 cm⁻¹, and where such bonds swing, as in a molecular ion, this method can overstate four-phonon scattering. Hydrogen's zero-point motion is large, and its effect on the force constants is left out. In our test, r²SCAN gave LiH 1.5 times its measured conductivity, and NaH 3 times a pressed pellet's.", "In its harmonic spectrum, by frozen waves, a mode at Γ or on the zone's boundary is too soft, beside the calculation's noise, to be sure of its frequency or that it's real.", "The remaining notes are on the crystal's structure and ground state.", "Its volume ends 9% smaller than in the measured structure from which it began. The calculation leaves out thermal and zero-point expansion."]}, "run_times": {"this_property": ["Drawing of randomly displaced supercells: 6 s on 4 vCPUs (Intel Xeon).", "r²SCAN+rVV10 single point, 74 runs: from 5 s (120 atoms, 4 k-points) to 28 s (200 atoms, 4 k-points) on 16 vCPUs, summing to 17 min.", "r²SCAN DFPT permittivity and Born charges with their ground state (40 atoms, 24 k-points, further k-points of its own for the field's response): 15 s on 16 vCPUs (Intel Xeon).", "phono3py and FourPhonon, phonon Boltzmann transport with three-phonon scattering and randomly sampled four-phonon processes, after a fit of force constants to given forces (40 atoms, 125 three-phonon q-points): 16 min on 16 vCPUs (AMD EPYC).", "Together these used 9.0 vCPU-hours."]}}